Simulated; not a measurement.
{"formula": "CrNbF6", "space_group": "P-1", "property": "effective masses", "method": {"name": "r²SCAN+U without spin–orbit coupling or phonons, as the bare bands' conductivity masses, averaged over each edge's carriers at 300 K", "program": "The DFT code and BoltzTraP2 26.3.1"}, "notes": ["A carrier's mass is the harmonic mean over directions.", "The distance to the next band is the least at one k-point, among the states within 0.1 eV of the edge.", "The moments are held in their order, which a real crystal may have lost at 300 K. Another order, even of nearly the same energy, can halve or double a heavy mass.", "These masses can depend strongly on the U, and with the same U two codes differed by a quarter in one of our tests. Real carriers in such a crystal may hop as small polarons, which are left out.", "The remaining notes are on the crystal's structure and ground state.", "r²SCAN+U can choose the wrong magnetic order, or give one to a crystal that really has none."], "caution": "Some of these results are doubtful; see the notes after them.", "values": {"electron_mass_mₑ": 8.2, "electron_masses_by_direction_mₑ": {"at 8° from the normal to the ac plane": 3.7, "at 8° from [101]": 14, "at 7° from [10−1]": 47}, "electron_density_of_states_mass_mₑ": 9.8, "effective_density_of_conduction_states_at_300_K_per_cm3": 7.7e+20, "distance_to_the_next_conduction_band_of_its_spin_eV": 0.0, "hole_mass_mₑ": 24, "hole_masses_by_direction_mₑ": {"at 6° from [10−1]": 16, "at 9° from the normal to the ac plane": 26, "at 9° from [101]": 44}, "hole_density_of_states_mass_mₑ": 15, "effective_density_of_valence_states_at_300_K_per_cm3": 1.5e+21, "distance_to_the_next_valence_band_of_its_spin_eV": 0.26}, "structure": {"cell": {"a": 5.174, "b": 5.203, "c": 5.565, "alpha": 63.89, "beta": 89.95, "gamma": 62.65}, "sites": [["Cr", "1a", 0, 0, 0], ["Nb", "1f", 0.5, 0, 0.5], ["F", "2i", 0.1294, 0.1121, 0.2578], ["F", "2i", 0.2542, 0.1207, 0.7571], ["F", "2i", 0.4065, 0.4499, 0.2747]], "relaxed_in": "r²SCAN+U (U = 1 eV on Cr)", "starting_structure": "a calculated one from the Alexandria database"}, "ground_state": {"method": "r²SCAN+U", "program": "dft", "energy_above_hull_meV_per_atom": 30, "magnetic_order": "antiferromagnetic", "kind_of_order_is_decided_in_this_method": false}, "notes_on_the_results": {"notes": ["The gap of these bands, 0.96 eV, is well under HSE06's, 2.47, but HSE06 can overstate the gaps of such compounds, so either may be the nearer.", "The magnetic cell is twice as large as the crystal's primitive cell. That folds the bands, so the next band can be the same one, brought from another wavevector.", "The remaining notes are on the crystal's structure and ground state.", "The magnetic order is undecided, since the lowest states are too close to rank with confidence.", "The gap depends on the order: in r²SCAN+U and on the same k-points, another state, with a net moment of 5.0 μB per formula unit, has a gap that is 0.15 eV narrower.", "The crystal has moments on Nb, which has no U, and in our tests on such compounds the gap in r²SCAN+U was typically a third of HSE06's."], "on_the_method": {"known_error": "We have no test on magnets or on bands as narrow as its electrons' and holes', whose masses depend strongly on the functional and the U, and whose real carriers often hop as small polarons."}}, "run_times": {"this_property": ["r²SCAN+U single point with band energies, 6 runs (16 atoms, 196 k-points, spin-polarised): from 19 s (bands at 1 k-point) to 39 s (bands at 320 k-points) on 16 vCPUs (AMD EPYC), summing to 2.8 min.", "BoltzTraP2, band interpolation and Boltzmann transport (16 atoms, 10 bands, 384 irreducible k-points): 6 s on 4 vCPUs (AMD EPYC).", "Together these used 45 vCPU-minutes."]}}